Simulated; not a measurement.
{"formula": "Hf4NiZn3", "space_group": "P4/mmm", "property": "Bader charges", "method": {"name": "r²SCAN, with Bader's analysis of the density", "program": "our DFT code", "known_error": "In our tests on over 100 crystals, our DFT code's and VASP's mean charges of an element differed by 0.01 e in the median, and by about 0.3 e at most, in perchlorates, where our DFT code's match a calculation with all the electrons."}, "notes": ["Sites are numbered by element in the order of the structure's list, and are given only where an element's atoms differ by 0.05 e or more.", "A Bader charge is not an oxidation state: in a salt it's usually smaller, and in an alloy it also counts how the atoms share the space.", "Our own script averages the atoms' charges, and gives any maximum of the density on a bond between two like atoms of a non-metal or metalloid to those atoms.", "Electrons between the atoms, as in an electride, count as an atom's unless the density has a maximum there.", "The values leave out spin–orbit coupling.", "The remaining notes are on the crystal's structure and ground state.", "r²SCAN can give a metal moments that are too large, or that the real one lacks, and can choose the wrong order."], "caution": "The crystal's structure or ground state is in some doubt; see the notes after the results.", "structure": {"cell": {"a": 3.245, "c": 13.074}, "sites": [["Hf", "2g", 0, 0, 0.1173], ["Hf", "2g", 0, 0, 0.3724], ["Ni", "1c", 0.5, 0.5, 0], ["Zn", "1d", 0.5, 0.5, 0.5], ["Zn", "2h", 0.5, 0.5, 0.2455]], "relaxed_in": "r²SCAN", "starting_structure": "a calculated one from the Alexandria database"}, "values": {"mean_charges_e": {"Hf": 1.15, "Ni": -1.38, "Zn": -1.08}, "charges_of_unlike_sites_e": {"Hf1": 1.23, "Hf2": 1.08}, "mean_basin_volumes_Å3": {"Hf": 16.0, "Ni": 17.9, "Zn": 18.6}}, "ground_state": {"method": "r²SCAN", "program": "our DFT code", "energy_above_hull_meV_per_atom": 55, "magnetic_order": "antiferromagnetic", "kind_of_order_is_decided_in_this_method": false}, "notes_on_the_results": {"notes": ["The remaining notes are on the crystal's structure and ground state.", "The magnetic order is undecided, since the lowest states are too close to rank with confidence."]}, "run_times": {"this_property": ["Our DFT code, r²SCAN single point with Bader charges (16 atoms, 338 k-points, spin-polarised): 65 s on 16 vCPUs (AMD EPYC)."]}}